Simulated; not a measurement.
{"formula": "Ni2AuSn2Sb2", "space_group": "R-3m", "property": "Mössbauer parameters", "of": {"nucleus": "119Sn"}, "method": {"name": "r²SCAN", "program": "dft", "known_error": "In our tests its isomer shifts missed 27 measured ones by 0.12 mm/s on average, and its splittings were typically a quarter off, and too large for tin(II)."}, "notes": ["The parameters are for atoms at rest. Velocities are for the γ ray of 23.87 keV. The splitting has the sign of eQVzz, for the excited level's tabulated quadrupole moment Q of −132 mb (Stone, IAEA, INDC(NDS)-0833, 2021).", "The isomer shift is against CaSnO₃ or SnO₂, from the density at the nucleus by a straight line that is fitted to the measured shifts of 27 sites. How well it ranks similar crystals hasn't been tested.", "Spin–orbit coupling is left out, which can move the gradients at and beside Au, Sn and Sb. In our tests it moved some heavy elements' by next to nothing, and Bi's in Bi₂Se₃ by over half."], "values": {"sites": {"Sn": {"isomer_shift_mm_per_s": 2.25, "quadrupole_splitting_mm_per_s": -0.58, "Vzz_1e21_V_per_m2": 6.94, "asymmetry": 0, "Vzz_axis": "along c"}}}, "structure": {"cell": {"a": 4.304, "c": 26.498}, "sites": [["Ni", "6c", 0, 0, 0.1025], ["Au", "3a", 0, 0, 0], ["Sn", "6c", 0, 0, 0.3864], ["Sb", "6c", 0, 0, 0.2032]], "relaxed_in": "r²SCAN", "starting_structure": "a calculated one, made by putting other elements into a structure from the Materials Project or the Crystallography Open Database and relaxing it with the learned potential PET-OMat"}, "ground_state": {"method": "r²SCAN", "program": "dft", "energy_above_hull_meV_per_atom": 61, "magnetic_order": "none"}, "notes_on_the_results": {"notes": ["By Löwdin's projections, Sn's valence shell holds 1.65 s and 2.68 p electrons, of which the p orbital along the axis of Vzz holds 0.83 electrons, and the two across it 0.93 each on average. These counts move charge from anions to cations, so they compare only between sites with like neighbours, and to about 0.03 electron. In our tests an imbalance of under 0.2 electron followed the gradient poorly. In a few test crystals an s electron was worth about +3.6 mm/s of shift, and a p electron −0.4."]}, "run_times": {"this_property": ["r²SCAN single point with electric field gradients (7 atoms, 3,200 k-points): 12 s on 16 vCPUs (AMD EPYC).", "r²SCAN single point with electric field gradients (7 atoms, 1,350 k-points): 28 s on 4 vCPUs (AMD EPYC).", "r²SCAN single point (7 atoms, 722 k-points): 20 s on 4 vCPUs (AMD EPYC).", "Together these used 6.4 vCPU-minutes."]}}